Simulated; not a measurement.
{"material": "Si₀.₇₅Ge₀.₁₈₇₅Sn₀.₀₆₂₅/Si on Si₀.₇₅Ge₀.₂₅(001)", "family": "junctions of silicon, germanium and tin", "design": {"substrate": "Si0.75Ge0.25", "face": "001", "first": "Si0.75Ge0.1875Sn0.0625", "second": "Si"}, "junction": "Si₀.₇₅Ge₀.₁₈₇₅Sn₀.₀₆₂₅/Si on Si₀.₇₅Ge₀.₂₅(001)", "substrate": "Si0.75Ge0.25", "face": "001", "method": "VASP. Each layer is strained to the substrate's lattice and relaxed in r²SCAN+rVV10. Its band edges are HSE06's, plus the shift that spin–orbit coupling gives the valence edge in r²SCAN. A superlattice of the two, relaxed in r²SCAN, lines them up. An alloy's conduction edge is the centre of its lowest unfolded valley. Its valence edge comes from the centre of its cell's three top levels, split again by the standard three-band formula, with its parents' calculated splitting under this strain and the cell's own strength of spin–orbit coupling.", "check_against_measurements": {"summary": "Against 19 measured junctions on (001), the barrier for holes missed by 0.10 eV on average, which passed narrowly. Most were measured by only one laboratory each, 17 have pure silicon as one side, and only three differ in tin, by up to 10%. The four barriers for electrons all join silicon to alloys with at most 35% germanium, so those in germanium-rich or tin alloys are unchecked, as are junctions of germanium with its tin alloys, the (110) face and the gaps.", "properties": {"barrier for holes": {"bar": "met", "least_change_taken_as_resolved": "0.2 eV"}, "barrier for electrons": {"bar": "missed, with only four measured junctions against the six needed, though those were 0.05 eV off on average", "least_change_taken_as_resolved": "0.2 eV"}}}, "limits": "The atoms are at rest and the interfaces abrupt. Each layer is taken as coherent and uniform, whether or not it could be grown so. This method's gaps are mostly too small, by up to about 0.3 eV in cubic III–V compounds, 0.5 in cubic II–VI ones and 0.9 in ZnO, so it can close a narrow gap that is really open. Against the centre of the top levels in cells of 256 atoms, in r²SCAN without spin–orbit coupling, an alloy's valence edge was mostly within 0.04 eV, but up to 0.12 too low in alloys of very unlike anions, whose highest, partly localised level lay up to 0.18 above it. The small cell also mixes the valleys, so the conduction edge can lie 0.3 eV above the cell's lowest level, and is then uncertain by about 0.1.", "definition": "A barrier is the step in energy that a carrier meets in passing from the first layer into the second, as the mean of the superlattice's two interfaces. For electrons it is the second layer's conduction edge less the first's, and for holes the first layer's valence edge less the second's.", "barriers_eV": {"HSE06": {"electrons": -0.203, "holes": 0.238}, "HSE06 with spin–orbit coupling": {"electrons": -0.203, "holes": 0.289}}, "alignment_as_calculated": "of type II, with electrons in the second layer and holes in the first, whose edges lie 0.67 eV apart", "first_layer": {"material": "Si0.75Ge0.1875Sn0.0625", "cell": "one special quasirandom structure of 32 atoms", "unstrained_a_by_Vegards_law_A": 5.541, "mean_strain_in_plane_percent": -0.99, "strain_along_growth_axis_percent": 0.62, "mean_tensile_stress_in_plane_GPa": -1.5, "mean_bond_lengths_A": {"Ge–Ge": 2.429, "Ge–Sn": 2.555, "Si–Ge": 2.387, "Si–Si": 2.357, "Si–Sn": 2.527}, "band_gap_eV": {"HSE06": 0.929, "HSE06 with spin–orbit coupling": 0.875}, "HSE06_valleys_above_conduction_edge_eV": {"Δ": [0.0, 0.0, 0.08], "X": [0.08, 0.12, 0.13], "L": [0.78, 0.78, 0.78, 0.76], "Γ": [1.95]}, "splitting_of_top_two_valence_bands_from_its_parents_under_this_strain_eV": 0.064, "small_cells_own_highest_level_above_the_valence_edge_eV": 0.013, "structure_before_relaxing": {"cell_A": [[7.758, 0.0, 0.0], [0.0, 7.758, 0.0], [0.0, 0.0, 11.186]], "symbols": ["Si", "Si", "Si", "Si", "Si", "Si", "Sn", "Ge", "Si", "Si", "Si", "Si", "Si", "Si", "Si", "Sn", "Ge", "Ge", "Si", "Si", "Ge", "Si", "Si", "Ge", "Si", "Si", "Si", "Si", "Si", "Ge", "Si", "Si"], "positions_A": [[0.0, 0.0, 0.699], [1.94, 0.0, 2.097], [1.94, 1.94, 3.496], [0.0, 1.94, 4.894], [0.0, 0.0, 6.292], [1.94, 0.0, 7.691], [1.94, 1.94, 9.089], [0.0, 1.94, 10.487], [0.0, 3.879, 0.699], [1.94, 3.879, 2.097], [1.94, 5.819, 3.496], [0.0, 5.819, 4.894], [0.0, 3.879, 6.292], [1.94, 3.879, 7.691], [1.94, 5.819, 9.089], [0.0, 5.819, 10.487], [3.879, 0.0, 0.699], [5.819, 0.0, 2.097], [5.819, 1.94, 3.496], [3.879, 1.94, 4.894], [3.879, 0.0, 6.292], [5.819, 0.0, 7.691], [5.819, 1.94, 9.089], [3.879, 1.94, 10.487], [3.879, 3.879, 0.699], [5.819, 3.879, 2.097], [5.819, 5.819, 3.496], [3.879, 5.819, 4.894], [3.879, 3.879, 6.292], [5.819, 3.879, 7.691], [5.819, 5.819, 9.089], [3.879, 5.819, 10.487]]}, "structure_after_relaxing": {"cell_A": [[7.758, 0.0, 0.0], [0.0, 7.758, 0.0], [0.0, 0.0, 11.151]], "symbols": ["Si", "Si", "Si", "Si", "Si", "Si", "Sn", "Ge", "Si", "Si", "Si", "Si", "Si", "Si", "Si", "Sn", "Ge", "Ge", "Si", "Si", "Ge", "Si", "Si", "Ge", "Si", "Si", "Si", "Si", "Si", "Ge", "Si", "Si"], "positions_A": [[0.011, 0.063, 0.835], [1.937, 0.012, 2.154], [1.954, 1.946, 3.507], [0.007, 1.944, 4.882], [-0.02, -0.022, 6.239], [1.935, -0.099, 7.544], [1.926, 1.949, 9.019], [-0.106, 1.943, 10.574], [-0.018, 3.818, 0.849], [1.955, 3.87, 2.127], [1.932, 5.815, 3.493], [-0.016, 5.815, 4.857], [0.007, 3.901, 6.22], [1.956, 3.976, 7.515], [2.049, 5.806, 8.941], [0.014, 5.815, 10.452], [3.867, -0.047, 0.724], [5.821, -0.007, 2.181], [5.807, 1.974, 3.532], [3.874, 1.965, 4.856], [3.902, 0.001, 6.21], [5.824, 0.01, 7.653], [5.824, 1.92, 9.058], [3.979, 1.966, 10.534], [3.895, 3.923, 0.739], [5.8, 3.89, 2.151], [5.822, 5.788, 3.517], [3.89, 5.796, 4.833], [3.875, 3.882, 6.195], [5.806, 3.864, 7.627], [5.718, 5.835, 8.981], [3.875, 5.792, 10.418]]}}, "second_layer": {"material": "Si", "cell": "four atoms", "unstrained_a_by_Vegards_law_A": 5.432, "mean_strain_in_plane_percent": 0.99, "strain_along_growth_axis_percent": -0.77, "mean_tensile_stress_in_plane_GPa": 1.8, "mean_bond_lengths_A": {"Si–Si": 2.362}, "band_gap_eV": {"HSE06": 0.964, "HSE06 with spin–orbit coupling": 0.961}, "HSE06_valleys_above_conduction_edge_eV": {"Δ": [0.16, 0.16, 0.0], "X": [0.31, 0.31, 0.16], "L": [1.12, 1.12, 1.12, 1.12], "Γ": [2.22]}, "r2SCAN_splitting_of_top_two_valence_bands_eV": 0.117, "structure_before_relaxing": {"cell_A": [[3.879, 0.0, 0.0], [0.0, 3.879, 0.0], [0.0, 0.0, 5.382]], "symbols": ["Si", "Si", "Si", "Si"], "positions_A": [[0.0, 0.0, 0.673], [1.94, 0.0, 2.018], [1.94, 1.94, 3.364], [0.0, 1.94, 4.709]]}, "structure_after_relaxing": {"cell_A": [[3.879, 0.0, 0.0], [0.0, 3.879, 0.0], [0.0, 0.0, 5.39]], "symbols": ["Si", "Si", "Si", "Si"], "positions_A": [[-0.0, 0.0, 0.674], [1.94, -0.0, 2.021], [1.94, 1.94, 3.369], [0.0, 1.94, 4.716]]}}, "superlattice_before_relaxing": {"cell_A": [[7.758, 0.0, 0.0], [0.0, 7.758, 0.0], [0.0, 0.0, 32.897]], "symbols": ["Si", "Si", "Si", "Si", "Si", "Si", "Sn", "Ge", "Si", "Si", "Si", "Si", "Si", "Si", "Si", "Sn", "Ge", "Ge", "Si", "Si", "Ge", "Si", "Si", "Ge", "Si", "Si", "Si", "Si", "Si", "Ge", "Si", "Si", "Si", "Si", "Si", "Si", "Si", "Si", "Si", "Si", "Ge", "Ge", "Si", "Si", "Si", "Si", "Si", "Si", "Si", "Si", "Si", "Si", "Si", "Si", "Si", "Si", "Si", "Si", "Si", "Si", "Si", "Si", "Si", "Si", "Si", "Si", "Si", "Si", "Si", "Si", "Si", "Si", "Si", "Si", "Si", "Si", "Si", "Si", "Si", "Si", "Si", "Si", "Si", "Si", "Si", "Si", "Si", "Si", "Si", "Si", "Si", "Si", "Si", "Si", "Si", "Si"], "positions_A": [[0.011, 0.063, 0.835], [1.937, 0.012, 2.154], [1.954, 1.946, 3.507], [0.007, 1.944, 4.882], [7.738, 7.736, 6.239], [1.935, 7.659, 7.544], [1.926, 1.949, 9.019], [7.652, 1.943, 10.574], [7.74, 3.818, 0.849], [1.955, 3.87, 2.127], [1.932, 5.815, 3.493], [7.743, 5.815, 4.857], [0.007, 3.901, 6.22], [1.956, 3.976, 7.515], [2.049, 5.806, 8.941], [0.014, 5.815, 10.452], [3.867, 7.712, 0.724], [5.821, 7.752, 2.181], [5.807, 1.974, 3.532], [3.874, 1.965, 4.856], [3.902, 0.001, 6.21], [5.824, 0.01, 7.653], [5.824, 1.92, 9.058], [3.979, 1.966, 10.534], [3.895, 3.923, 0.739], [5.8, 3.89, 2.151], [5.822, 5.788, 3.517], [3.89, 5.796, 4.833], [3.875, 3.882, 6.195], [5.806, 3.864, 7.627], [5.718, 5.835, 8.981], [3.875, 5.792, 10.418], [0.011, 0.063, 11.986], [1.937, 0.012, 13.305], [1.954, 1.946, 14.658], [0.007, 1.944, 16.033], [7.74, 3.818, 12.0], [1.955, 3.87, 13.277], [1.932, 5.815, 14.644], [7.743, 5.815, 16.008], [3.867, 7.712, 11.875], [5.821, 7.752, 13.332], [5.807, 1.974, 14.682], [3.874, 1.965, 16.007], [3.895, 3.923, 11.89], [5.8, 3.89, 13.302], [5.822, 5.788, 14.668], [3.89, 5.796, 15.983], [0.0, 0.0, 17.4], [1.94, 0.0, 18.748], [1.94, 1.94, 20.095], [0.0, 1.94, 21.443], [0.0, 0.0, 22.79], [1.94, 0.0, 24.138], [1.94, 1.94, 25.485], [0.0, 1.94, 26.833], [0.0, 0.0, 28.18], [1.94, 0.0, 29.528], [1.94, 1.94, 30.875], [0.0, 1.94, 32.223], [0.0, 3.879, 17.4], [1.94, 3.879, 18.748], [1.94, 5.819, 20.095], [0.0, 5.819, 21.443], [0.0, 3.879, 22.79], [1.94, 3.879, 24.138], [1.94, 5.819, 25.485], [0.0, 5.819, 26.833], [0.0, 3.879, 28.18], [1.94, 3.879, 29.528], [1.94, 5.819, 30.875], [0.0, 5.819, 32.223], [3.879, 0.0, 17.4], [5.819, 0.0, 18.748], [5.819, 1.94, 20.095], [3.879, 1.94, 21.443], [3.879, 0.0, 22.79], [5.819, 0.0, 24.138], [5.819, 1.94, 25.485], [3.879, 1.94, 26.833], [3.879, 0.0, 28.18], [5.819, 0.0, 29.528], [5.819, 1.94, 30.875], [3.879, 1.94, 32.223], [3.879, 3.879, 17.4], [5.819, 3.879, 18.748], [5.819, 5.819, 20.095], [3.879, 5.819, 21.443], [3.879, 3.879, 22.79], [5.819, 3.879, 24.138], [5.819, 5.819, 25.485], [3.879, 5.819, 26.833], [3.879, 3.879, 28.18], [5.819, 3.879, 29.528], [5.819, 5.819, 30.875], [3.879, 5.819, 32.223]]}, "superlattice_after_relaxing": {"cell_A": [[7.758, 0.0, 0.0], [0.0, 7.758, 0.0], [0.0, 0.0, 32.897]], "symbols": ["Si", "Si", "Si", "Si", "Si", "Si", "Sn", "Ge", "Si", "Si", "Si", "Si", "Si", "Si", "Si", "Sn", "Ge", "Ge", "Si", "Si", "Ge", "Si", "Si", "Ge", "Si", "Si", "Si", "Si", "Si", "Ge", "Si", "Si", "Si", "Si", "Si", "Si", "Si", "Si", "Si", "Si", "Ge", "Ge", "Si", "Si", "Si", "Si", "Si", "Si", "Si", "Si", "Si", "Si", "Si", "Si", "Si", "Si", "Si", "Si", "Si", "Si", "Si", "Si", "Si", "Si", "Si", "Si", "Si", "Si", "Si", "Si", "Si", "Si", "Si", "Si", "Si", "Si", "Si", "Si", "Si", "Si", "Si", "Si", "Si", "Si", "Si", "Si", "Si", "Si", "Si", "Si", "Si", "Si", "Si", "Si", "Si", "Si"], "positions_A": [[0.029, 0.0, 0.719], [1.911, -0.001, 2.129], [1.921, 1.942, 3.475], [0.007, 1.942, 4.881], [7.735, 7.73, 6.226], [1.939, 7.658, 7.525], [1.925, 1.951, 9.01], [7.649, 1.945, 10.578], [7.765, 3.879, 0.734], [1.929, 3.88, 2.112], [1.929, 5.816, 3.481], [7.733, 5.815, 4.831], [0.005, 3.905, 6.205], [1.961, 3.976, 7.493], [2.051, 5.804, 8.926], [0.015, 5.813, 10.448], [3.851, 7.763, 0.725], [5.851, 7.769, 2.118], [5.84, 1.972, 3.497], [3.876, 1.964, 4.798], [3.907, 0.005, 6.177], [5.822, 0.011, 7.64], [5.824, 1.92, 9.051], [3.98, 1.966, 10.531], [3.874, 3.874, 0.753], [5.831, 3.87, 2.091], [5.829, 5.788, 3.453], [3.903, 5.796, 4.795], [3.88, 3.877, 6.159], [5.804, 3.862, 7.612], [5.716, 5.835, 8.969], [3.875, 5.793, 10.409], [0.008, 0.06, 11.993], [1.94, 0.013, 13.309], [1.968, 1.949, 14.663], [0.004, 1.952, 16.003], [7.734, 3.821, 12.014], [1.964, 3.87, 13.277], [1.937, 5.813, 14.644], [7.772, 5.808, 16.031], [3.867, 7.707, 11.874], [5.817, 7.741, 13.347], [5.789, 1.971, 14.688], [3.873, 1.946, 16.054], [3.898, 3.928, 11.886], [5.789, 3.9, 13.323], [5.816, 5.789, 14.719], [3.86, 5.814, 16.033], [0.003, 0.007, 17.363], [1.933, 0.003, 18.736], [1.937, 1.937, 20.096], [-0.004, 1.939, 21.444], [-0.002, 0.001, 22.799], [1.941, 0.0, 24.148], [1.941, 1.939, 25.502], [-0.001, 1.936, 26.853], [-0.001, -0.001, 28.213], [1.941, -0.001, 29.566], [1.937, 1.95, 30.904], [0.01, 1.944, 32.272], [0.009, 3.874, 17.386], [1.935, 3.877, 18.752], [1.934, 5.823, 20.093], [-0.002, 5.821, 21.447], [-0.002, 3.879, 22.797], [1.94, 3.879, 24.148], [1.94, 5.82, 25.502], [-0.001, 5.822, 26.853], [-0.003, 3.88, 28.198], [1.935, 3.881, 29.546], [1.938, 5.809, 30.91], [0.007, 5.815, 32.275], [3.872, -0.004, 17.387], [5.823, -0.001, 18.726], [5.819, 1.939, 20.084], [3.88, 1.938, 21.441], [3.88, -0.0, 22.794], [5.817, 0.0, 24.149], [5.817, 1.938, 25.502], [3.88, 1.939, 26.857], [3.88, -0.0, 28.212], [5.818, -0.0, 29.57], [5.823, 1.945, 30.921], [3.871, 1.97, 32.256], [3.867, 3.884, 17.398], [5.821, 3.881, 18.733], [5.822, 5.821, 20.086], [3.88, 5.821, 21.438], [3.879, 3.88, 22.792], [5.817, 3.879, 24.149], [5.818, 5.82, 25.501], [3.88, 5.82, 26.856], [3.882, 3.88, 28.208], [5.825, 3.88, 29.56], [5.823, 5.814, 30.922], [3.875, 5.787, 32.263]]}, "run_times": ["r²SCAN+rVV10 relaxation of a strained layer in VASP, 2 runs (4 to 32 atoms): 111 to 1,253 s each on 16 vCPUs (AMD EPYC).", "r²SCAN and HSE06 levels of a strained layer in VASP, 2 runs (4 to 32 atoms): 34 to 1,157 s each on 16 vCPUs (AMD EPYC, Intel Xeon).", "r²SCAN levels of a strained layer, without and with spin–orbit coupling, in VASP, 2 runs (4 to 32 atoms): 35 to 453 s each on 16 vCPUs (AMD EPYC, Intel Xeon).", "r²SCAN relaxation of the superlattice in VASP (96 atoms): 285 s on 60 vCPUs (AMD EPYC)."]}